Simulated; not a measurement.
{"formula": "HfTiZn6", "space_group": "P4/mmm", "property": "plasma frequency and Fermi velocity", "method": {"name": "r²SCAN", "program": "The DFT code and BoltzTraP2 26.3.1", "known_error": "In our tests on 28 metals, its plasma frequencies missed the measured ones by 13% in the median and were mostly too high, most of all in the magnets Fe and FeSn, at 1.7 and 2.6 times the measured."}, "notes": ["BoltzTraP2 interpolated the bands from 3825 irreducible k-points. The sums over the Fermi surface are at 300 K, without spin–orbit coupling. The plasma frequency is Drude's, unscreened. All electrons are taken to have one mean free path λ, which isn't calculated. Correlations that make electrons heavier are left out.", "These are the figures of the magnetic order that is given, and can change much with that order.", "The remaining notes are on the crystal's structure and ground state.", "r²SCAN can give a metal moments that are too large, or that the real one lacks, and can choose the wrong order."], "structure": {"cell": {"a": 3.959, "c": 7.809}, "sites": [["Hf", "1a", 0, 0, 0], ["Ti", "1b", 0, 0, 0.5], ["Zn", "1c", 0.5, 0.5, 0], ["Zn", "1d", 0.5, 0.5, 0.5], ["Zn", "4i", 0, 0.5, 0.2587]], "relaxed_in": "r²SCAN", "starting_structure": "a calculated one from the Alexandria database"}, "values": {"plasma_frequency_eV": 3.41, "rms_fermi_velocity_1e5_m_per_s": 3.36, "resistivity_times_mean_free_path_1e-16_ohm_m2": 15.9, "lowest_plasma_frequency_eV": 3.09, "highest_plasma_frequency_eV": 3.56, "resistivity_times_mean_free_path_along_best_axis_1e-16_ohm_m2": 14.8, "resistivity_times_mean_free_path_along_worst_axis_1e-16_ohm_m2": 18.6}, "ground_state": {"method": "r²SCAN", "program": "dft", "energy_above_hull_meV_per_atom": 27, "magnetic_order": "antiferromagnetic"}, "notes_on_the_results": {"notes": ["The plasma frequency is 3.56 eV in the ab plane and 3.09 along c, with a root mean square of 3.41. On their own k-mesh, these sums have 0.60 states per eV and atom at the Fermi level.", "The resistivity times λ is 14.8 × 10⁻¹⁶ Ω m² in the ab plane and 18.6 along c, with a harmonic mean of 15.9."]}, "run_times": {"this_property": ["r²SCAN single point with band energies, 15 runs (16 atoms, 392 k-points, spin-polarised): from 18 s (bands at 40 k-points) to 1.9 min (bands at 957 k-points) on 16 vCPUs (AMD EPYC), summing to 15 min.", "BoltzTraP2, band interpolation and Boltzmann transport, 5 runs (16 atoms, 16 bands): from 5 s (40 irreducible k-points) to 37 s (1,404 irreducible k-points) on 4 vCPUs (AMD EPYC), summing to 79 s.", "BoltzTraP2, band interpolation and Boltzmann transport (16 atoms, 16 bands, 3,825 irreducible k-points): 73 s on 32 vCPUs (AMD EPYC).", "Together these used 4.8 vCPU-hours."]}}